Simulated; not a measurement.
{"formula": "GaSnF5", "space_group": "C2/c", "property": "electronic permittivity and Born charges", "method": {"name": "HSE06 perturbation theory, with the ions held, on the structure from r²SCAN", "program": "dft", "known_error": "In our tests of HSE06 on 19 crystals without moments, the electronic permittivity was typically 2% from the measured one, and at worst 35% too low."}, "notes": ["The indices and the reflectance, at normal incidence, hold well below the gap and above the vibrations, and the polarisability is by Clausius and Mossotti's relation. A single permittivity is a mean over directions, and the single index and the reflectance follow from the mean electronic permittivity. The principal indices are listed lowest first, and the birefringence is their spread.", "Tensors have x along a and y in the plane of a and b, and a Born tensor is that of the atom at its site's listed position, with a row for each direction of the field. An element's sites are numbered in the structure's order.", "The values leave out spin–orbit coupling.", "The remaining notes are on the crystal's structure and ground state.", "The gap of a halide in r²SCAN is typically 25 to 35% too narrow, by our tests."], "caution": "Some of these results are doubtful; see the notes after them.", "values": {"electronic_permittivity": 2.69, "refractive_index": 1.64, "principal_refractive_indices": [1.601, 1.623, 1.693], "birefringence": 0.092, "reflectance_below_the_gap": 0.059, "electronic_polarisability_Å3_per_formula_unit": 8.42, "electronic_permittivity_tensor": [[2.63, 0, 0.02], [0, 2.56, 0], [0.02, 0, 2.87]], "born_charges_e": [{"site": "Ga", "mean": 3.43, "tensor": [[3.5, 0.37, -0.09], [-0.23, 3.42, -0.18], [0.35, -0.12, 3.36]]}, {"site": "Sn", "mean": 2.99, "tensor": [[2.71, 0, 0.44], [0, 2.88, 0], [0.33, 0, 3.38]]}, {"site": "F1", "mean": -1.21, "tensor": [[-0.87, 0, 0.17], [0, -0.96, 0], [0.11, 0, -1.8]]}, {"site": "F2", "mean": -1.28, "tensor": [[-0.75, 0.33, 0.17], [0.14, -1.97, -0.58], [0.1, -0.77, -1.12]]}, {"site": "F3", "mean": -1.32, "tensor": [[-1.92, -0.05, -0.43], [0.01, -0.7, -0.02], [-0.49, 0.04, -1.35]]}]}, "structure": {"cell": {"a": 7.309, "b": 7.459, "c": 7.27, "beta": 98.74}, "sites": [["Ga", "4a", 0, 0, 0], ["Sn", "4e", 0, 0.547, 0.25], ["F", "4e", 0, 0.0852, 0.25], ["F", "8f", 0.082, 0.2308, 0.5953], ["F", "8f", 0.2461, 0.0678, 0.0111]], "relaxed_in": "r²SCAN", "starting_structure": "a calculated one from the Alexandria database"}, "ground_state": {"method": "r²SCAN", "program": "dft", "energy_above_hull_meV_per_atom": 20, "magnetic_order": "none"}, "notes_on_the_results": {"notes": ["The structure's stability wasn't tested in HSE06. In r²SCAN a vibration at Γ is imaginary, at 71i cm⁻¹.", "The remaining notes are on the crystal's structure and ground state.", "The crystal's relaxation moved far from the starting structure."]}, "run_times": {"this_property": ["HSE06 single point (14 atoms, 16 k-points): 9 s on 16 vCPUs (Intel Xeon).", "HSE06 DFPT permittivity and Born charges with their ground state (14 atoms, 16 k-points, further k-points of its own for the field's response): 36 s on 16 vCPUs (AMD EPYC).", "Together these used 12 vCPU-minutes."]}}